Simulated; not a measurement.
{"formula": "Zn2Cr2O7", "space_group": "Cm", "property": "magnetic ground state among collinear orders", "method": {"name": "r²SCAN+U (U = 1 eV on Cr)", "program": "dft", "known_error": "On oxides and halides with a U in our tests, it told rightly whether a magnet has a net moment or is an antiferromagnet in 158 of 184, missed measured ordered moments by 0.3 μB on average, and gave an order to 10 of 11 that really have none. Its competing phases and elements may have used any of our builds. Put on one zero, their energies agreed within 0.13 meV per atom in nine of ten, but about one magnetic run in fifty ended in another state."}, "notes": ["The moments are spins alone, and a site's is that within a sphere whose radius is about 0.4 of its atom's shortest bond.", "A label such as Cr2 counts that element's sites, in the structure's order.", "With a U, an order of the d orbitals can distort a crystal far more than it really does."], "caution": "Some of these results are doubtful; see the notes after them.", "values": {"magnetic_order": "ferromagnetic", "kind_of_order_is_decided_in_this_method": true, "net_moment_μB_per_formula_unit": 2.0, "magnetisation_T": 0.18, "site_moments_μB": {"Cr2": 0.09, "Cr1": 1.53, "O2": -0.03, "O5": -0.03}, "list_of_orders": [{"order": "parallel spins", "energy_meV_per_magnetic_atom": 0}, {"order": "spins opposed in none of the Cr–Cr pairs at 3.29 Å, none at 3.50 Å, none at 4.29 Å and all at 4.38 Å", "energy_meV_per_magnetic_atom": 26}, {"order": "spins opposed in none of the Cr–Cr pairs at 3.29 Å, none at 3.50 Å, all at 4.29 Å and none at 4.38 Å", "energy_meV_per_magnetic_atom": 26}, {"order": "spins opposed in none of the Cr–Cr pairs at 3.29 Å, none at 3.50 Å, all at 4.29 Å and all at 4.38 Å", "energy_meV_per_magnetic_atom": 43}, {"order": "spins opposed in all of the Cr–Cr pairs at 3.29 Å, all at 3.50 Å, none at 4.29 Å and all at 4.38 Å", "energy_meV_per_magnetic_atom": 299}]}, "structure": {"cell": {"a": 6.55, "b": 8.399, "c": 5.051, "beta": 107}, "sites": [["Zn", "4b", 0, 0.1865, 0], ["Cr", "2a", 0.2059, 0, 0.6313], ["Cr", "2a", 0.6806, 0, 0.4474], ["O", "2a", 0.0709, 0, 0.2679], ["O", "2a", 0.4851, 0, 0.5863], ["O", "2a", 0.9145, 0, 0.7118], ["O", "4b", 0.1732, 0.3427, 0.2614], ["O", "4b", 0.2488, 0.1778, 0.8264]], "relaxed_in": "r²SCAN+U (U = 1 eV on Cr)", "starting_structure": "a calculated one from the Alexandria database"}, "ground_state": {"method": "r²SCAN+U", "program": "dft", "energy_above_hull_meV_per_atom": 78}, "notes_on_the_results": {"notes": ["By their coarse meshes of k-points, the list's energies can be several meV off.", "The crystal's relaxation began in space group C2/m with 11 atoms in the primitive cell, and didn't keep that symmetry.", "This is the lowest state found from 33 collinear starts. The list's distances and energies, per magnetic atom, are from rougher runs with fewer k-points, on one structure from earlier in the search, far from the final one. With the two compared states relaxed and with the full k-points, the best other state (spins opposed in none of the pairs at 3.29 Å, none at 3.50 Å, all at 4.29 Å and none at 4.38 Å) lies 211 meV per magnetic atom higher. The list leaves out further states, from +311 up. In the list, the states at 0 and +299 are metals. The atoms that count as magnetic here are half of the Cr.", "The electrons with a U may settle in several states, and this is the lowest that a search found in this cell. The orbitals with a U have less symmetry than the starting structure, and the atoms were free to follow.", "In our tests on oxides of tetravalent or pentavalent Cr, so narrow a gap in r²SCAN with a U was typically a quarter of HSE06's. So it may be several times too narrow, though the only one that we could set against measurement was too wide."]}}